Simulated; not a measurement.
{"formula": "LiBiF4", "space_group": "I4_1/a", "property": "electronic permittivity and Born charges", "method": {"name": "HSE06 perturbation theory, with the ions held, on the structure from r²SCAN", "program": "dft", "known_error": "In our tests of HSE06 on 19 crystals without moments, the electronic permittivity was typically 2% from the measured one, and at worst 35% too low."}, "notes": ["The indices and the reflectance, at normal incidence, hold well below the gap and above the vibrations, and the polarisability is by Clausius and Mossotti's relation. A single permittivity is a mean over directions, and the single index and the reflectance follow from the mean electronic permittivity. The principal indices are listed lowest first, and the birefringence is their spread.", "Tensors have x along a and y in the plane of a and b, and a Born tensor is that of the atom at its site's listed position, with a row for each direction of the field.", "The structure's stability wasn't tested in HSE06.", "The values leave out spin–orbit coupling.", "The remaining notes are on the crystal's structure and ground state.", "Without spin–orbit coupling, the gap in r²SCAN of a compound of Pb, Bi or Po can be far wider than the real one, as it is in PbTe and Bi₂Te₃.", "With spin–orbit coupling a gap in r²SCAN is usually too narrow, so it needn't be nearer the real one than the gap without."], "caution": "The crystal's structure or ground state is in some doubt; see the notes after the results.", "structure": {"origin_choice": 2, "cell": {"a": 5.264, "c": 11.239}, "sites": [["Li", "4a", 0, 0.25, 0.125], ["Bi", "4b", 0, 0.25, 0.625], ["F", "16f", 0.158, 0.0243, 0.795]], "relaxed_in": "r²SCAN", "starting_structure": "a measured one from the Crystallography Open Database"}, "values": {"electronic_permittivity": 2.68, "refractive_index": 1.64, "principal_refractive_indices": [1.612, 1.612, 1.689], "birefringence": 0.077, "reflectance_below_the_gap": 0.058, "electronic_polarisability_Å3_per_formula_unit": 6.68, "electronic_permittivity_tensor": [[2.6, 0, 0], [0, 2.6, 0], [0, 0, 2.85]], "born_charges_e": [{"site": "Li", "mean": 1.17, "tensor": [[1.25, 0.01, 0], [-0.01, 1.25, 0], [0, 0, 0.99]]}, {"site": "Bi", "mean": 4.36, "tensor": [[3.98, -0.03, 0], [0.03, 3.98, 0], [0, 0, 5.12]]}, {"site": "F", "mean": -1.38, "tensor": [[-1.51, -0.26, -0.68], [-0.27, -1.1, 0.22], [-0.63, 0.2, -1.53]]}]}, "ground_state": {"method": "r²SCAN", "program": "dft", "energy_above_hull_meV_per_atom": 0, "magnetic_order": "none"}, "notes_on_the_results": {"notes": ["The remaining notes are on the crystal's structure and ground state.", "Learned potentials relaxed some other structures of this formula and put them higher, and DFT didn't calculate them, so one may still be lower."]}, "run_times": {"this_property": ["HSE06 single point (12 atoms, 16 k-points): 7 s on 16 vCPUs (AMD EPYC).", "HSE06 DFPT permittivity and Born charges with their ground state (12 atoms, 16 k-points, further k-points of its own for the field's response): 23 s on 16 vCPUs (AMD EPYC).", "Together these used 8.0 vCPU-minutes."]}}